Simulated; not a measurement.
{"formula": "Mg2P2Se6", "space_group": "C2/m", "property": "lattice thermal conductivity", "of": {"temperature_K": 300}, "method": {"name": "the phonons' Boltzmann equation with three-phonon, four-phonon and isotope scattering, and wave-like tunnelling between branches, on forces from r²SCAN+rVV10", "program": "The DFT code, phono3py 4.13 and FourPhonon 1.3, with our own scripts for the force constants", "known_error": "In our test of r²SCAN+rVV10 near 300 K on 14 crystals of layers or chains, and none of molecules, it was typically a factor of 1.4 from the measured value, and mostly too high."}, "notes": ["The crystal is taken as perfectly ordered, and any mixing of its elements on one kind of site, as in a solid solution, would usually lower the conductivity, and greatly if their masses differ widely.", "The conductivity is a mean over directions, for the perfect lattice as it is at 0 K, whether or not that survives to this temperature.", "The force constants were fitted to the forces in 142 randomly displaced supercells, with Born charges found by perturbation theory with r²SCAN.", "Across weak bonds the value is the least sure: in three layered crystals, other random supercells moved it by 11 to 24%, and the ratio of the best direction to the worst by up to 37%.", "The strongest bonds set the cubic forces' share, which says little of a loosely held atom.", "The carriers' medians are weighted by the heat that each mode carries, and that of the free path needn't be the product of the other two. These medians follow whichever modes still carry the heat, so more scattering can raise them.", "The carriers' speed along a direction is only its part that way, and the figures that name no direction are of the mean.", "Branches are counted from the lowest at each wavevector.", "The phonons' mesh has 990 wavevectors, and a listed mode's share of the heat is that of all its equivalent wavevectors together. The modes nearest Γ also stand for the longer waves that the mesh misses, so their shares, and those of the lowest frequencies, depend on the mesh.", "Tunnelling between branches is in the conductivity, and is left out of the shares of the heat and of the medians.", "An element's sites are numbered in the order in which the structure lists them.", "Wavevectors q are in the reciprocal axes of the conventional cell.", "The remaining notes are on the crystal's structure and ground state.", "The gap in r²SCAN+rVV10 is typically 20 to 30% too narrow, by our tests."], "structure": {"cell": {"a": 6.389, "b": 11.071, "c": 7.127, "beta": 106.97}, "sites": [["Mg", "4g", 0, 0.1671, 0], ["P", "4i", 0.447, 0, 0.8371], ["Se", "4i", 0.2512, 0, 0.2505], ["Se", "8j", 0.2468, 0.335, 0.2519]], "relaxed_in": "r²SCAN+rVV10", "starting_structure": "a calculated one from the Alexandria database"}, "values": {"conductivity_W_per_m_K": 5.3, "conductivity_by_axis_W_per_m_K": {"a": 7.5, "b": 6.8, "c": 2.0}, "principal_conductivities_W_per_m_K": [1.5, 6.8, 7.5], "isotopically_pure_conductivity_W_per_m_K": 5.4, "conductivity_in_100_nm_grains_W_per_m_K": 3.1, "conductivity_by_axis_within_one_100_nm_grain_W_per_m_K": {"a": 4.4, "b": 4.2, "c": 1.0}, "frequency_below_which_heat_is_carried_in_100_nm_grains_cm-1": {"50%": 52, "90%": 101}, "percent_of_heat_by_the_lowest_three_branches_in_100_nm_grains": 68, "lattice_thermal_diffusivity_mm2_per_s": 3.4, "isochoric_heat_capacity_MJ_per_m3_K": 1.55, "heat_carriers": {"median_free_path_nm": 63, "median_speed_km_per_s": 2.5, "median_lifetime_ps": 22, "percent_of_heat_capacity_that_carries_half_the_heat": 1.1}, "heat_carriers_along_the_best_direction": {"median_speed_km_per_s": 2.2, "median_lifetime_ps": 20, "percent_of_heat_capacity_that_carries_half_the_heat": 0.74}, "heat_carriers_along_the_worst_direction": {"median_speed_km_per_s": 1.6, "median_lifetime_ps": 56, "percent_of_heat_capacity_that_carries_half_the_heat": 0.12}, "frequency_below_which_heat_is_carried_cm-1": {"50%": 42, "90%": 79}, "percent_of_heat_by_frequency_cm-1": {"0 to 20": 11, "20 to 40": 36, "40 to 60": 28, "60 to 80": 14, "80 to 100": 3, "100 to 120": 3, "over 120": 3}, "percent_of_heat_by_branch": {"1": 23, "2": 26, "3": 27, "4": 16, "5": 0, "6": 1, "7 to 30": 8}, "modes_that_carry_the_most_heat": [{"branch": 3, "at": "q = (1/11, 0, 0)", "equivalent_wavevectors": 2, "frequency_cm-1": 23, "speed_km_per_s": 4.7, "lifetime_ps": 100, "percent_of_heat": 2.4}, {"branch": 3, "at": "q = (0, 1/5, 1/9)", "equivalent_wavevectors": 4, "frequency_cm-1": 30, "speed_km_per_s": 4.4, "lifetime_ps": 49, "percent_of_heat": 2.1}, {"branch": 3, "at": "q = (1/11, 0, −1/9)", "equivalent_wavevectors": 2, "frequency_cm-1": 23, "speed_km_per_s": 4.5, "lifetime_ps": 74, "percent_of_heat": 1.8}, {"branch": 3, "at": "q = (0, 1/5, 0)", "equivalent_wavevectors": 2, "frequency_cm-1": 29, "speed_km_per_s": 4.6, "lifetime_ps": 50, "percent_of_heat": 1.6}, {"branch": 3, "at": "q = (1/11, 1/5, 0)", "equivalent_wavevectors": 4, "frequency_cm-1": 36, "speed_km_per_s": 4.5, "lifetime_ps": 31, "percent_of_heat": 1.4}, {"branch": 3, "at": "q = (1/11, 1/5, −1/9)", "equivalent_wavevectors": 4, "frequency_cm-1": 37, "speed_km_per_s": 4.5, "lifetime_ps": 31, "percent_of_heat": 1.3}, {"branch": 3, "at": "q = (1/11, 0, 1/9)", "equivalent_wavevectors": 2, "frequency_cm-1": 26, "speed_km_per_s": 4.1, "lifetime_ps": 83, "percent_of_heat": 1.3}, {"branch": 1, "at": "q = (0, 1/5, 1/9)", "equivalent_wavevectors": 4, "frequency_cm-1": 16, "speed_km_per_s": 2.2, "lifetime_ps": 100, "percent_of_heat": 1.1}], "heat_capacity_weighted_anharmonic_linewidth_percent_of_frequency": 1.6, "cubic_forces_at_classical_thermal_displacements_percent_of_harmonic": 16, "four_phonon_percent_of_heat_carrying_phonons_scattering": 9, "tunnelling_percent_of_conductivity": 3}, "ground_state": {"method": "r²SCAN+rVV10", "program": "dft", "energy_above_hull_meV_per_atom": 0, "magnetic_order": "none"}, "notes_on_the_results": {"notes": ["The direction of the lowest principal value lies along the normal to a and b.", "The conductivity would be 11% higher without four-phonon scattering, and 2% lower in the relaxation-time approximation.", "Our own correction for the longest sound waves, which phono3py's mesh samples poorly, gives 10% of the conductivity.", "The grains' walls are taken to scatter every phonon. The conductivity in grains includes 0.13 W/(m K) of tunnelling, which was calculated again with the walls' scattering added to the modes' widths. The values by axis within one grain include tunnelling.", "By the fitted force constants, the lowest optical mode at Γ is 51 cm⁻¹, with 86% of its kinetic energy on Se (60% on Se2 and 27% on Se1) and 14% on Mg; and the lowest mode of the waves that double the cell, at q = (0, 0, 1/2), is 22 cm⁻¹, moving the atoms mostly along a, with 81% of its kinetic energy on Se (55% on Se2 and 26% on Se1) and 11% on P. Under 40 cm⁻¹ the fit can be off by tens of cm⁻¹, and can hide a weak instability. A mode can be low because its atoms are heavy, so these shares needn't show which atom is held most loosely.", "A separate calculation of its harmonic spectrum, by frozen waves, found no imaginary mode at its own wavevectors."]}, "run_times": {"this_property": ["Drawing of randomly displaced supercells: 1 s on 4 vCPUs (Intel Xeon).", "r²SCAN+rVV10 single point, 140 runs: from 6 s (40 atoms, 2×2×2 k-mesh) to 45 s (50 atoms, 2×2×2 k-mesh) on 16 vCPUs, summing to 33 min.", "r²SCAN+rVV10 single point, 6 runs (30 atoms, 2×2×2 k-mesh): 19 to 27 s each on 4 vCPUs (AMD EPYC), summing to 2.3 min.", "r²SCAN DFPT permittivity and Born charges with their ground state (10 atoms, 80 k-points, 7×7×7 k-mesh for the density and further k-points of its own for the field's response): 71 s on 16 vCPUs (AMD EPYC).", "phono3py and FourPhonon, phonon Boltzmann transport with three-phonon scattering and randomly sampled four-phonon processes, after a fit of force constants to given forces (10 atoms, 990 three-phonon q-points): 11 min on 16 vCPUs (AMD EPYC).", "Together these used 12 vCPU-hours."]}}